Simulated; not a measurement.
{"formula": "EuPtSi", "space_group": "P2_13", "property": "electric field gradients and quadrupole couplings", "method": {"name": "r²SCAN", "program": "dft", "known_error": "These runs use the DFT code's usual PAW data, as the ground state did."}, "notes": ["The gradients are for atoms at rest. Vzz is the tensor's principal value of largest size. A coupling is the size of eQVzz/h, for the isotope's tabulated quadrupole moment Q (Stone, IAEA, INDC(NDS)-0833, 2021).", "Spin–orbit coupling is left out, which can move the gradients at and beside Eu and Pt. In our tests it moved some heavy elements' by next to nothing, and Bi's in Bi₂Se₃ by over half.", "We haven't compared a gradient at Eu with measurement, so the known error doesn't cover it.", "We haven't compared a gradient at Pt with measurement, so the known error doesn't cover it.", "The gradients are those of the magnetic state, whose order, uneven filling of the orbitals or slight distortion can give a site a gradient or an asymmetry that the structure's symmetry forbids. Where it makes a site's atoms differ, the largest is given. An NQR line leaves out the hyperfine field of that order, which would split it.", "The remaining notes are on the crystal's structure and ground state.", "r²SCAN puts Eu's filled 4f levels too high, which narrows the gap of a compound of divalent Eu or closes it, and its volume can be 5% too small.", "r²SCAN can choose the wrong magnetic order in a metal."], "caution": "Some of these results are doubtful; see the notes after them.", "values": {"sites": {"Eu": {"Vzz_1e21_V_per_m2": 0.82, "asymmetry": 0.0, "isotope": "151Eu", "quadrupole_coupling_size_MHz": 17.8, "highest_NQR_line_MHz": 5.35}, "Pt": {"Vzz_1e21_V_per_m2": 33.8, "asymmetry": 0.0, "Vzz_axis": "along ⟨111⟩"}, "Si": {"Vzz_1e21_V_per_m2": 3.77, "asymmetry": 0.0}}}, "structure": {"cell": {"a": 6.419}, "sites": [["Eu", "4a", 0.1241, 0.1241, 0.1241], ["Pt", "4a", 0.8336, 0.8336, 0.8336], ["Si", "4a", 0.4153, 0.4153, 0.4153]], "relaxed_in": "r²SCAN", "starting_structure": "a calculated one from the Materials Project"}, "ground_state": {"method": "r²SCAN", "program": "dft", "energy_above_hull_meV_per_atom": 0, "magnetic_order": "ferromagnetic", "kind_of_order_is_decided_in_this_method": false}, "notes_on_the_results": {"notes": ["Among the atoms of Pt, Vzz lies along 4 different directions.", "By Löwdin's projections in the DFT code, Pt's d orbitals hold 8.99 electrons, and dxy + dx²−y² − (dxz + dyz)/2 − dz² is −0.22, with z along the axis of Vzz. These counts move charge from anions to cations, so they compare only between sites with like neighbours, and to about 0.03 electron. A positive imbalance makes Vzz more positive, but uneven p orbitals, which aren't counted, often outweigh it.", "The gradient at Pt is what is left of large parts that cancel.", "At Eu and Si, a coarser mesh of k-points may change the gradient by up to a quarter, or by 0.04 × 10²¹ V/m² where it is small.", "The remaining notes are on the crystal's structure and ground state.", "Learned potentials relaxed some other structures of this formula and put them higher, and DFT didn't calculate them, so one may still be lower.", "The magnetic order is undecided, since the lowest states are too close to rank with confidence."]}, "run_times": {"this_property": ["r²SCAN single point with electric field gradients (12 atoms, 686 k-points, spin-polarised): 61 s on 4 vCPUs (AMD EPYC).", "r²SCAN single point with electric field gradients on a coarser k-mesh as a check (12 atoms, 432 k-points, spin-polarised): 1.7 min on 4 vCPUs (Intel Xeon).", "r²SCAN single point (12 atoms, 432 k-points, spin-polarised): 42 s on 16 vCPUs (AMD EPYC).", "Together these used 22 vCPU-minutes."]}}